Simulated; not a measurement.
{"formula": "C11H6AgNO4", "space_group": "P-1", "property": "band gap", "method": {"name": "HSE06, without phonons or spin–orbit coupling, but for the values that name the coupling", "program": "dft", "known_error": "In our tests on 80 compounds of Cu or Ag, HSE06 missed the measured gap by 0.35 eV on average, and was usually too narrow."}, "notes": ["HSE06's band edges were sought on its k-mesh, at points where the ground state's bands lie at or near their edges, and where its own levels pointed to a narrower gap. So a place that symmetry doesn't fix is usually taken from those bands, and is only rough.", "Coordinates of k are in the reciprocal axes of the conventional cell."], "values": {"band_gap_eV": 3.4, "gap_type": "indirect", "valence_top_at": "Γ", "conduction_bottom_at": "near k = (−0.32, 0.19, 0.16)", "least_direct_gap_eV": 3.46, "least_direct_gap_at": "Γ", "band_gap_with_spin_orbit_eV": 3.37}, "structure": {"cell": {"a": 6.392, "b": 8.784, "c": 9.146, "alpha": 78.32, "beta": 73.16, "gamma": 67.46}, "sites": [["Ag", "2i", 0.1298, 0.3946, 0.2893], ["C", "2i", 0.0167, 0.7416, 0.3906], ["C", "2i", 0.1315, 0.7547, 0.2212], ["C", "2i", 0.1981, 0.0185, 0.2342], ["C", "2i", 0.2007, 0.8919, 0.1474], ["C", "2i", 0.2386, 0.6419, 0.9905], ["C", "2i", 0.2649, 0.5116, 0.9111], ["C", "2i", 0.2813, 0.9041, 0.9902], ["C", "2i", 0.3029, 0.7791, 0.907], ["C", "2i", 0.3474, 0.5192, 0.7542], ["C", "2i", 0.3889, 0.7832, 0.7456], ["C", "2i", 0.4095, 0.6556, 0.6706], ["O", "2i", 0.1208, 0.6205, 0.4726], ["O", "2i", 0.1789, 0.1488, 0.5671], ["O", "2i", 0.1869, 0.1588, 0.173], ["O", "2i", 0.2205, 0.9625, 0.3747], ["N", "2i", 0.1522, 0.6343, 0.1458], ["H", "2i", 0.206, 0.0511, 0.4387], ["H", "2i", 0.2194, 0.4061, 0.976], ["H", "2i", 0.3301, 1.0102, 0.9312], ["H", "2i", 0.3698, 0.4179, 0.6937], ["H", "2i", 0.4282, 0.8911, 0.6821], ["H", "2i", 0.4705, 0.6604, 0.5471]], "relaxed_in": "r²SCAN+rVV10", "starting_structure": "a measured one from the Crystallography Open Database"}, "ground_state": {"method": "r²SCAN+rVV10", "program": "dft", "energy_above_hull_meV_per_atom": 232, "band_gap_eV": 2.42, "magnetic_order": "none"}, "notes_on_the_results": {"notes": ["The gap with spin–orbit coupling is HSE06's, less the 0.03 eV that the coupling takes from the gap in r²SCAN on this structure."]}, "run_times": {"this_property": ["HSE06 single point with band energies (46 atoms, 24 k-points, bands at 7 k-points): 41 s on 32 vCPUs (AMD EPYC).", "r²SCAN single point, 2 runs (46 atoms): 7 s (24 k-points) and 20 s (96 k-points) on 16 vCPUs (AMD EPYC).", "r²SCAN single point with band energies, 3 runs (46 atoms, 24 k-points): from 10 s (bands at 31 k-points) to 20 s (bands at 118 k-points) on 16 vCPUs (AMD EPYC), summing to 41 s.", "r²SCAN+SOC single point with band energies (46 atoms, 24 k-points, with a search for the band edges over many further k-points): 32 s on 16 vCPUs (AMD EPYC).", "Together these used 49 vCPU-minutes.", "Of these, the runs added for a study of the band edges with spin–orbit coupling (methods run: r²SCAN, r²SCAN+SOC) used 27 vCPU-minutes.", "A calculation may also rest on runs that weren't added for it."]}}